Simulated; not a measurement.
{"material": "amorphous As₃₂Sb₁₆Se₅₂", "family": "chalcogenide glasses", "design": {"Ge": 0, "As": 32, "Sb": 16, "Si": 0, "Ga": 0, "chalcogens": {"Se": 100}}, "nominal_atomic_percent": {"As": 32, "Sb": 16, "Se": 52.0}, "method": "One small cell of this glass, which a learned potential quenched from the melt. r²SCAN-D3 in the DFT code relaxed the atoms without spin, in a cell whose volume the potential had set, and HSE06 was run on the result. A gap lies between a cell's highest filled and lowest empty levels at Γ. The gap without tail states leaves about four orbitals per hundred atoms out of each band. The formation energy is from the elements' crystals, with no correction. The quench is many orders of magnitude faster than any real melt's, and the glass has no hydrogen or pores, so a deposited film may be denser or lighter. This composition may crystallise or unmix when it is really melted. In tests r²SCAN-D3 lowered the potential's resting cells by 20 to 75 meV/atom, so the potential's structures are approximate. No glass with Sb and without Ge was compared with measurements. In such selenides this potential has given Sb four Se at 2.72 Å, where measured Ge–Ga–Sb–Se glasses have three at 2.58 Å, so this network may be its artefact.", "check_against_measurements": "None of these values has been checked against measurements.", "atoms_in_the_cell": {"As": 25, "Sb": 13, "Se": 41}, "shows_crystalline_order": false, "formation_energy_ev_per_atom": -0.059, "r2scan_gap_ev": 0.497, "r2scan_gap_without_tail_states_ev": 1.52, "hse06_gap_ev": 0.759, "hse06_gap_without_tail_states_ev": 1.938, "relaxation": {"converged": true, "steps": 20, "energy_change_ev": -1.697, "largest_force_left_ev_per_angstrom": 0.051}, "structure_from_the_learned_potential": {"cubic_cell_side_angstrom": 13.407, "positions_angstrom": {"As": [[9.399, 13.019, 6.101], [4.921, 8.793, 3.807], [9.663, 0.343, 8.56], [9.997, 3.814, 12.641], [7.773, 8.715, 6.176], [2.997, 10.899, 5.175], [9.836, 11.83, 2.915], [1.405, 8.933, 4.68], [3.635, 3.002, 0.079], [5.173, 0.553, 11.482], [0.449, 4.348, 1.386], [9.58, 7.097, 5.591], [12.833, 11.648, 5.126], [11.729, 9.828, 1.128], [13.259, 7.481, 12.643], [2.887, 0.804, 12.579], [5.99, 2.431, 12.86], [5.551, 6.011, 13.066], [11.689, 4.969, 2.592], [12.067, 12.663, 10.983], [3.325, 0.55, 3.017], [8.998, 1.383, 1.286], [6.549, 0.741, 1.192], [6.195, 1.244, 5.425], [8.872, 5.389, 7.261]], "Sb": [[6.741, 6.908, 7.864], [13.287, 5.566, 5.835], [7.247, 9.567, 1.447], [2.77, 5.834, 11.002], [10.249, 6.035, 9.5], [9.551, 9.83, 7.83], [0.696, 1.202, 3.366], [4.658, 9.565, 11.339], [0.967, 10.17, 9.953], [6.503, 2.801, 7.655], [13.054, 2.002, 8.314], [3.224, 4.809, 7.341], [4.716, 12.074, 8.314]], "Se": [[10.093, 11.522, 0.505], [7.407, 0.923, 9.225], [5.211, 4.93, 10.917], [12.468, 11.598, 8.848], [9.03, 8.316, 9.861], [10.612, 9.559, 3.276], [3.743, 9.895, 7.191], [11.71, 3.619, 4.533], [7.515, 11.449, 3.318], [3.831, 2.831, 2.447], [3.981, 2.37, 8.042], [1.456, 12.478, 6.174], [11.648, 0.3, 5.561], [1.988, 4.162, 5.159], [13.395, 2.034, 1.004], [2.923, 7.508, 3.419], [4.711, 10.027, 1.76], [8.491, 4.808, 11.05], [10.495, 2.556, 8.327], [8.534, 1.566, 4.995], [5.375, 5.625, 6.016], [13.08, 7.899, 10.262], [8.687, 3.781, 1.285], [13.351, 12.172, 2.834], [11.341, 8.191, 6.836], [1.483, 7.696, 6.724], [6.37, 10.556, 9.625], [6.182, 12.351, 6.166], [0.309, 11.335, 12.177], [13.261, 1.373, 10.846], [10.957, 7.892, 13.287], [6.57, 12.495, 12.843], [6.618, 7.998, 12.172], [3.611, 7.885, 9.614], [9.572, 1.447, 12.363], [3.285, 6.804, 13.356], [3.073, 12.706, 0.978], [13.171, 5.037, 12.562], [6.788, 7.479, 2.949], [12.821, 6.864, 3.501], [0.217, 4.499, 8.598]]}}, "structure_relaxed_by_dft": {"cubic_cell_side_angstrom": 13.407, "positions_angstrom": {"As": [[9.304, 13.04, 6.085], [4.71, 8.903, 3.352], [9.381, 0.201, 8.59], [9.907, 3.953, 12.641], [7.627, 8.618, 6.123], [2.93, 10.868, 5.034], [9.693, 11.74, 2.851], [1.326, 8.907, 4.678], [3.728, 2.781, 0.056], [4.983, 0.157, 11.812], [0.544, 4.461, 1.425], [9.523, 7.052, 5.637], [12.741, 11.652, 5.053], [11.694, 9.684, 1.234], [13.293, 7.446, 12.846], [3.027, 0.411, 0.081], [6.045, 2.23, 12.734], [5.426, 5.854, 12.735], [11.728, 4.902, 2.544], [12.366, 12.713, 11.221], [3.419, 1.495, 3.681], [9.195, 1.449, 1.218], [6.768, 0.728, 1.179], [6.278, 1.438, 5.209], [8.918, 5.383, 7.394]], "Sb": [[6.738, 6.867, 7.947], [13.184, 5.674, 5.958], [7.199, 9.44, 1.2], [2.642, 5.92, 10.628], [10.246, 6.201, 9.556], [9.302, 9.829, 7.83], [0.423, 1.504, 3.486], [4.75, 9.298, 11.196], [1.042, 10.161, 10.116], [6.383, 2.844, 7.515], [13.104, 1.935, 8.452], [3.18, 4.885, 7.356], [4.883, 12.252, 8.206]], "Se": [[10.198, 11.427, 0.458], [7.101, 0.853, 9.124], [4.941, 4.617, 10.711], [12.446, 11.474, 9.097], [9.249, 8.574, 10.059], [10.433, 9.465, 3.286], [4.03, 10.048, 6.961], [11.795, 3.242, 4.243], [7.362, 11.393, 2.998], [3.919, 3.39, 2.389], [3.878, 2.401, 8.009], [1.346, 12.359, 6.174], [11.652, 0.183, 6.014], [1.858, 4.26, 5.228], [0.227, 2.102, 0.991], [2.704, 7.625, 3.178], [4.659, 9.965, 1.169], [8.436, 4.844, 10.964], [10.488, 2.327, 8.686], [8.709, 1.637, 4.915], [5.345, 5.605, 6.068], [13.351, 7.768, 10.443], [8.482, 3.775, 1.213], [13.173, 12.477, 2.802], [11.22, 8.372, 6.78], [1.396, 7.701, 6.766], [6.439, 10.62, 9.54], [6.037, 12.563, 5.857], [0.448, 11.19, 12.44], [0.471, 1.164, 10.871], [10.957, 7.736, 13.393], [6.783, 12.406, 12.892], [6.71, 7.716, 11.839], [3.676, 7.904, 9.297], [9.726, 1.563, 12.271], [3.283, 6.972, 12.973], [3.811, 13.096, 2.252], [13.329, 5.037, 12.545], [6.474, 7.386, 2.708], [12.784, 6.843, 3.493], [0.032, 4.426, 8.751]]}}, "run_times": ["a learned potential's quench at 0.5 K/ps in LAMMPS, 4 melts to a run, 4 runs (400 atoms): 4,442 to 5,007 s each on 4 vCPUs (Intel Xeon).", "a learned potential's quench of 6 small cells in LAMMPS (79 atoms): 240 s on 4 vCPUs (AMD EPYC).", "r²SCAN-D3 relaxation, 6 runs (79 to 83 atoms): 105 to 339 s each on 16 vCPUs (AMD EPYC, Intel Xeon).", "r²SCAN-D3 single point, 6 runs (79 to 83 atoms): 8 to 23 s each on 16 vCPUs (AMD EPYC, Intel Xeon).", "HSE06 single point, 6 runs (79 to 83 atoms): 28 to 52 s each on 16 vCPUs (AMD EPYC)."]}